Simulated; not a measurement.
{"formula": "SrAg4P2", "space_group": "R-3m", "property": "relaxed structure and formation energy", "method": {"name": "r²SCAN", "program": "dft", "known_error": "On compounds other than oxides and halides in our tests, it missed measured formation enthalpies by 0.06 eV per atom and volumes by 1.6% on average. Its competing phases and elements may have used any of our builds. Put on one zero, their energies agreed within 0.13 meV per atom in nine of ten, but about one magnetic run in fifty ended in another state."}, "notes": ["A learned potential took the relaxation's first steps, and DFT finished it. No distortion of lower symmetry was looked for, except any that an order of spins or orbitals brings, so the crystal may be unstable against one.", "The hull is built from a list of measured and predicted phases of these elements, in the same method. Most of those were relaxed by a learned potential and then loosely by DFT, which in a few left the potential's cell as it was.", "In our tests the cohesive energies of 22 transition metals missed by 0.4 eV per atom on average, and a compound carries its elements' errors in proportion.", "The states at the Fermi level are averaged over about 0.1 eV.", "A label such as Ag1 counts that element's sites, in the structure's order.", "The formation energy is relative to fcc Sr (ferromagnetic in r²SCAN, unlike the real metal; the moments lower that metal by about 8 meV per Sr atom), fcc Ag and black P (measured enthalpies usually start from red P or else from white P, which lies higher).", "Our list of phases has no other structure of this formula, so none was compared."], "values": {"formation_energy_eV_per_atom": -0.339, "energy_above_hull_meV_per_atom": 76, "cohesive_energy_eV_per_atom": 3.2, "band_gap_eV": 0.0, "states_at_fermi_level_per_eV_per_atom": 0.07, "unenhanced_sommerfeld_coefficient_mJ_per_K2_per_mol_of_atoms": 0.16, "density_g_per_cm3": 6.94, "volume_Å3_per_atom": 19.87, "magnetic_order": "none", "dimensions_of_bonding": 3, "is_polar": false, "nearest_neighbours_Å": {"Ag–P": 2.61, "Sr–P": 3.2}, "neighbours": {"Sr": "6 P at 3.20 Å [SrP₆ octahedron]", "Ag1": "4 P (1 at 2.61 and 3 at 3.05 Å) and 6 Ag (3 at 2.76 and 3 at 2.87 Å) [AgP₄ tetrahedron, uneven bonds, angles 94 to 122°]", "Ag2": "3 P at 2.61 Å and 3 Ag at 2.87 Å", "P": "7 Ag (4 at 2.61 and 3 at 3.05 Å) and 3 Sr at 3.20 Å"}, "shortest_distances_of_other_pairs_Å": {"Sr–Ag": 3.43}, "lowest_mixture_of_other_formulas": [{"formula": "Ag", "share_of_atoms": 0.5}, {"formula": "SrP3", "space_group": "C2/m", "share_of_atoms": 0.286, "formation_energy_eV_per_atom": -0.784, "structure_is_from": "the Materials Project"}, {"formula": "SrAgP", "space_group": "P6_3/mmc", "share_of_atoms": 0.214, "formation_energy_eV_per_atom": -0.89, "structure_is_from": "the Materials Project"}], "energy_above_that_mixture_meV_per_atom": 76}, "structure": {"cell": {"a": 4.473, "c": 24.073}, "sites": [["Sr", "3a", 0, 0, 0], ["Ag", "6c", 0, 0, 0.1463], ["Ag", "6c", 0, 0, 0.4273], ["P", "6c", 0, 0, 0.2547]], "relaxed_in": "r²SCAN", "before_relaxation": {"source": "a guess, made by putting other elements into another crystal's structure, and relaxing or resizing it with learned potentials", "space_group": "R-3m", "cell": {"a": 4.504, "c": 24.016}, "sites": [["Sr", "3a", 0, 0, 0], ["Ag", "6c", 0, 0, 0.1468], ["Ag", "6c", 0, 0, 0.4274], ["P", "6c", 0, 0, 0.2557]]}}, "notes_on_the_results": {"notes": ["Through its 6 P, Sr shares faces with 2 Ag, edges with 6 Sr and 6 Ag, and corners with 24 Ag. Through its 4 P, Ag1 shares a face with 1 Sr, edges with 6 Ag, and corners with 9 Sr and 12 Ag (Ag–P–Ag 82 to 140°). Through its 3 P, Ag2 shares edges with 3 Sr and 3 Ag, and corners with 3 Sr and 12 Ag (Ag–P–Ag 82 to 140°).", "The relaxed crystal is itself among the listed phases, one built by analogy with a form of SrAg₄Sb₂.", "No lower state came from starting with parallel spins.", "It has no gap, as the valence and conduction bands overlap, by at least 0.25 eV."]}, "run_times": {"relaxation_and_ground_state": ["The learned potential PET-MAD, first guess at the structure, which DFT may not use (7 atoms): 12 s on 4 vCPUs (AMD EPYC).", "r²SCAN single point, 5 runs (7 atoms): from 4 s (256 k-points, light settings) to 16 s (256 k-points, spin-polarised, light settings) on 4 vCPUs, summing to 40 s.", "r²SCAN relaxation (7 atoms, 338 k-points, 5 steps): 19 s on 4 vCPUs (Intel Xeon).", "r²SCAN single point with band energies, 3 runs (7 atoms, 392 k-points): from 9 s (bands at 17 k-points) to 36 s (bands at 180 k-points) on 4 vCPUs (Intel Xeon), summing to 55 s.", "r²SCAN single point with band energies (7 atoms, 392 k-points, bands at 610 k-points): 11 s on 16 vCPUs (Intel Xeon).", "Together these used 11 vCPU-minutes."]}}